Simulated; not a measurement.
{"formula": "Cd3ZnTe4", "space_group": "P-43m", "property": "point defect", "of": {"defect": "Te on Zn's site"}, "method": {"name": "DD-RSH-CAM supercell at one k-point, with the atoms relaxed from where r²SCAN+rVV10 left them after a search in PBEsol, and corrected for its size, with r²SCAN+rVV10's changes of energy in a larger supercell of 96 atoms", "program": "VASP 6.6.1, with our DFT code for the band gap and the permittivities, and pydefect 0.10.1 for the correction", "known_error": "This sort of defect wasn't checked systematically, but donors' levels deeper than 0.1 eV were 0.4 eV from measured ones on average, and anion vacancies' 0.2 eV; those tests had no larger supercell and no relaxation in the hybrid."}, "notes": ["Charges from +4 to −4 were calculated, in a supercell of 48 atoms whose images lie 11.1 Å apart. There, at one mean-value k-point, away from Γ, VASP relaxed 35 defect structures with PBEsol, and then, with r²SCAN+rVV10, the best at each charge that the defect held. A relaxation stops, often at its first step in the second functional, once it is predicted to gain under 4 meV more in the first or 8 meV in the second, and that gain is counted. One that runs out of steps may have up to 50 meV left. The size correction (after Kumagai and Oba) uses a static permittivity of 10.5.", "Only the nearest neighbours are listed, so longer bonds may be left out.", "The remaining notes are on the crystal's structure and ground state.", "The gap in r²SCAN+rVV10 is typically 20 to 30% too narrow, by our tests.", "With spin–orbit coupling a gap in r²SCAN+rVV10 is usually too narrow, so it needn't be nearer the real one than the gap without."], "caution": "Some of these results are doubtful; see the notes after them.", "structure": {"cell": {"a": 6.406}, "sites": [["Cd", "3c", 0, 0.5, 0.5], ["Zn", "1a", 0, 0, 0], ["Te", "4e", 0.2393, 0.2393, 0.2393]], "relaxed_in": "r²SCAN+rVV10", "starting_structure": "an ordered model of a disordered alloy, made by putting other elements into a structure from the Materials Project or the Crystallography Open Database and relaxing it with the learned potential PET-OMat"}, "values": {"host_band_gap_eV": 2.12, "stable_charges": [2, 1, 0, -1, -2], "transition_levels": [{"charges": "+2/+1", "above_valence_band_eV": 0.36, "below_conduction_band_eV": 1.76}, {"charges": "+1/0", "above_valence_band_eV": 0.59, "below_conduction_band_eV": 1.53}, {"charges": "0/-1", "above_valence_band_eV": 1.6, "below_conduction_band_eV": 0.52}, {"charges": "-1/-2", "above_valence_band_eV": 1.69, "below_conduction_band_eV": 0.43}], "capture_of_a_carrier": {"charge_before": 1, "captures": "electron", "zero_phonon_line_eV": 1.53, "relaxation_energy_eV": 0.49, "mean_phonon_energy_meV": 15, "huang_rhys_factor": null, "classical_barrier_to_nonradiative_capture_eV": 0.56, "emission_peak_if_radiative_eV": 1.05, "emission_width_at_300_K_eV": 0.38}}, "ground_state": {"method": "r²SCAN+rVV10", "program": "our DFT code", "energy_above_hull_meV_per_atom": 8, "magnetic_order": "none"}, "notes_on_the_results": {"notes": ["VASP then relaxed the perfect cell and eight of the defect's structures in DD-RSH-CAM, on the same lattice but without dispersion forces. The perfect cell's atoms moved by up to 0.02 Å, which gained 0.02 eV, and the defect's structures were given the same moves beforehand. The valence-band top is the perfect cell's highest level, moved by r²SCAN's step from its k-point to the true top, and the gap of 2.1 eV is DD-RSH-CAM's by our DFT code. These values leave out spin–orbit coupling, which narrows the ground state's gap by 0.26 eV. DD-RSH-CAM's share of exact exchange falls from 100% at short range to 13% at long range, which is the inverse of the crystal's electronic permittivity, and is half way between at 0.4 Å.", "With r²SCAN+rVV10, VASP also relaxed the states that are stable or nearly so in a larger supercell, of 96 atoms whose images lie 15.7 Å apart, and corrected them likewise. That changed their energies by −0.03 eV at +2, +0.01 eV at +1, −0.02 eV at 0, −0.02 eV at −1 and +0.11 eV at −2. DD-RSH-CAM wasn't run in that cell, and its energies at those charges are given the same changes. A still larger cell might move a level by up to as much again, either way.", "As the Fermi level rises through the gap, the defect's charge goes from +2 to +1, then 0, then −1, then −2. (+2/+1) lies 0.36 eV above the valence-band top and 1.76 eV below the conduction-band bottom. (+1/0) lies 0.59 eV above the valence-band top and 1.53 eV below the conduction-band bottom. (0/−1) lies 1.60 eV above the valence-band top and 0.52 eV below the conduction-band bottom. (−1/−2) lies 1.69 eV above the valence-band top and 0.43 eV below the conduction-band bottom.", "Counting from the valence-band top, the study from r²SCAN+rVV10's energies, in HSE06's gap of 1.7 eV, has (+2/+1) at 0.15 eV; (+1/0) at 0.43 eV; (0/−1) at 1.29 eV; (−1/−2) at 1.47 eV. That puts (+2/+1) 1.56 eV, (+1/0) 1.28 eV, (0/−1) 0.42 eV and (−1/−2) 0.24 eV below HSE06's conduction-band bottom.", "At a charge of +2, it has 4 Te at 2.92 Å, where Zn had 4 Te at 2.67 Å. At a charge of +1, with one unpaired electron and 88% of the atoms' spin on two Te, it has 4 Te at 2.91 to 3.31 Å, where Zn had 4 Te at 2.67 Å, and lies 0.6 Å off the site. At a charge of 0, it has 3 Te at 2.88 to 2.94 Å, where Zn had 4 Te at 2.67 Å (of which 1 Te is now 3.66 Å away), and lies 1.0 Å off the site. At a charge of −1, with one unpaired electron and 58% of the atoms' spin on one Te, it has 3 Te at 2.82 to 3.23 Å and 1 Cd at 3.03 Å, where Zn had 4 Te at 2.67 Å (of which 1 Te is now 3.71 Å away), and lies 1.4 Å off the site, and one Te atom has moved 1.3 Å away from the defect's site. At a charge of −2, it has 2 Te at 2.84 to 3.09 Å and 2 Cd at 2.92 to 2.99 Å, where Zn had 4 Te at 2.67 Å (of which 2 Te are now 3.75 Å away), and lies 1.8 Å off the site, and one Te atom has moved 1.6 Å away from the defect's site.", "At a charge of −4 it can rearrange, but the best such structure that was found misses being stable by 0.43 eV where it comes nearest: it has 3 Cd at 2.82 to 2.85 Å, where Zn had 4 Te at 2.67 Å (of which 4 Te are now 3.46 to 3.70 Å away), and lies 1.4 Å off the site, and one Te atom has moved 2.4 Å away from the defect's site.", "The defect's own relaxation in DD-RSH-CAM gained 0.06 eV at +3, 0.04 eV at +2, 0.07 eV at +1, 0.04 eV at 0, 0.03 eV at −1, 0.03 eV at −2, 0.02 eV at −3 and 0.02 eV at −4.", "At a charge of +1 the defect can capture an electron from the conduction-band bottom, which frees 1.53 eV. The atoms then move, by 18.1 amu^½ Å in mass-weighted distance, and give 0.49 eV to phonons, so the emission peaks at 1.05 eV. Of that relaxation, 0.07 eV is the correction for the cell's size, mostly for the ions' polarisation beyond it. The motion and its forces are only those within the cell. By the forces that set off that motion, the phonons' mean energy is 15 meV, and so the Huang–Rhys factor is 33. That makes the band 0.20 eV wide at half its height in the cold, and 0.38 eV at 300 K. The two states' parabolas cross 0.56 eV up, which is the classical barrier to capture without light. Any error in DD-RSH-CAM's gap passes into these energies. Stiff modes rule the phonons' mean energy, and far softer ones the atoms' motion, so that Huang–Rhys factor can't be trusted. This hybrid's light wasn't checked against measurement.", "At a charge of −4 at least one starting structure didn't settle, or rearranged the whole cell, and is left out.", "The charges +1 and −1 are stable by 0.11 eV at most, which is within this method's error, so they may not all be stable."]}, "run_times": {"this_property": ["Our DFT code, r²SCAN DFPT permittivity and Born charges with their ground state (8 atoms, 5×5×5 k-mesh, 7×7×7 k-mesh for the density and further k-points of its own for the field's response): 44 s on 16 vCPUs (AMD EPYC).", "Our DFT code, RPA@r²SCAN dielectric matrix at one q-point with its ground state (8 atoms, 4 k-points, 1,097 empty bands, 150 eV screening cutoff): 21 s on 16 vCPUs (AMD EPYC).", "Our DFT code, DD-RSH-CAM single point (8 atoms, 54 k-points): 38 s on 16 vCPUs (AMD EPYC).", "Our DFT code, DD-RSH-CAM's screened stand-in single point with band energies (8 atoms, 54 k-points, bands at 1 k-point): 50 s on 16 vCPUs (AMD EPYC).", "Our DFT code, r²SCAN single point, 2 runs (8 atoms): 6 s (32 k-points) and 8 s (128 k-points) on 4 vCPUs (AMD EPYC).", "Our DFT code, r²SCAN single point with band energies, 3 runs (8 atoms): from 8 s (32 k-points, bands at 19 k-points) to 10 s (5×5×5 k-mesh, bands at 4 k-points) on 4 vCPUs (AMD EPYC), summing to 26 s.", "Our DFT code, HSE06 single point with band energies (8 atoms, 54 k-points, bands at 1 k-point): 37 s on 16 vCPUs (AMD EPYC).", "Our DFT code, r²SCAN DFPT Γ-point phonons, permittivity and Born charges with their ground state (8 atoms, 5×5×5 k-mesh, 7×7×7 k-mesh for the density and further k-points of its own for the field's response): 77 s on 16 vCPUs (AMD EPYC).", "pydefect, finite-size charge corrections, 49 runs: 2 to 4 s each on 4 vCPUs, summing to 1.7 min.", "Its runs, timed or not, include those on the perfect crystal, and the semilocal search for the defect's structures."]}}